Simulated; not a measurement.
{"formula": "FeSb2Se4", "space_group": "C2/m", "property": "a calculation that gave no result", "of": {"calculation": "a slab", "settings": {"faces": 3, "most_electrons": 3000, "hybrid_electrons": 1200, "states": true, "thickness": 12, "hybrid": true}, "face": "(2 0 1)", "cut": "3 of 3"}, "method": {"name": "a slab, for the crystal as relaxed in r²SCAN+rVV10", "program": "dft"}, "notes": ["The remaining notes are on the crystal's structure and ground state.", "Without a U, the gap in r²SCAN+rVV10 of a compound with moments on an open d shell can be several times too narrow.", "r²SCAN+rVV10 can choose the wrong magnetic order, or give one to a crystal that really has none."], "caution": "The crystal's structure or ground state is in some doubt; see the notes after the results.", "structure": {"cell": {"a": 12.898, "b": 3.946, "c": 15.376, "beta": 114.63}, "sites": [["Fe", "2a", 0, 0, 0], ["Fe", "2d", 0, 0.5, 0.5], ["Sb", "4i", 0.147, 0, 0.3767], ["Sb", "4i", 0.223, 0, 0.8657], ["Se", "4i", 0.1516, 0, 0.55], ["Se", "4i", 0.1542, 0, 0.1697], ["Se", "4i", 0.3865, 0, 0.0401], ["Se", "4i", 0.4867, 0, 0.3262]], "relaxed_in": "r²SCAN+rVV10", "starting_structure": "a calculated one from the Open Quantum Materials Database"}, "ground_state": {"method": "r²SCAN+rVV10", "program": "dft", "energy_above_hull_meV_per_atom": 40, "magnetic_order": "antiferromagnetic", "kind_of_order_is_decided_in_this_method": false}, "notes_on_the_results": {"notes": ["The slab of (2 0 1) gave no values. A run needed more time or memory than it was given.", "The remaining notes are on the crystal's structure and ground state.", "The magnetic order is undecided, since an order in a larger cell might lie lower by a rougher run, and the search that included it couldn't be completed.", "In its magnetic order, a distortion strains the crystal by up to 0.7% and shifts atoms by up to 0.03 Å, which is averaged out in the structure that is given."]}, "run_times": {"this_calculation": ["The learned potential PET-OMat, first guess at the structure, which DFT may not use (28 atoms): 12 s on 4 vCPUs (Intel Xeon).", "The learned potential PET-OMat, screening and relaxations of candidate slabs, 3 runs (at most 96 atoms): from 2.3 min (1 face) to 6.9 min (14 faces) on 16 vCPUs (AMD EPYC), summing to 12 min.", "r²SCAN+rVV10 single point, with its SCF unconverged, 4 runs (spin-polarised): from 3.6 min (28 atoms, 60 k-points) to 68 min (56 atoms, 20 k-points, cell with vacuum) on 16 vCPUs (AMD EPYC), summing to 2.6 h.", "r²SCAN+rVV10 single point, with its SCF unconverged (140 atoms, 8 k-points, spin-polarised, cell with vacuum): 2.2 h on 32 vCPUs (AMD EPYC).", "r²SCAN+rVV10 single point, 7 runs (spin-polarised): from 14 min (28 atoms, 336 k-points) to 2.4 h (56 atoms, 20 k-points, cell with vacuum) on 32 vCPUs, summing to 8.3 h.", "r²SCAN+rVV10 single point, 2 runs (spin-polarised, cell with vacuum): 9.8 min (56 atoms, 6 k-points) and 21 min (28 atoms, 9 k-points) on 16 vCPUs (AMD EPYC).", "r²SCAN+rVV10 relaxation in a fixed cell, 3 runs (spin-polarised, cell with vacuum): from 29 min (28 atoms, 12 k-points, 7 steps) to 3.0 h (56 atoms, 12 k-points, 7 steps) on 16 vCPUs (AMD EPYC), summing to 4.2 h.", "r²SCAN+rVV10 relaxation in a fixed cell, 2 runs (15 k-points, spin-polarised, cell with vacuum): 11 min (56 atoms, 2 steps) and 2.9 h (84 atoms, 9 steps) on 32 vCPUs (AMD EPYC).", "r²SCAN+rVV10 single point with band energies, with its SCF unconverged (56 atoms, 20 k-points, bands at 20 k-points, spin-polarised, cell with vacuum): 1.9 h on 16 vCPUs (AMD EPYC).", "r²SCAN+rVV10 single point with band energies, 2 runs (spin-polarised, cell with vacuum): 3.0 h (56 atoms, 20 k-points, bands at 20 k-points) and 3.0 h (84 atoms, 28 k-points, bands at 17 k-points) on 32 vCPUs (Intel Xeon).", "r²SCAN+rVV10 single point with band energies, 2 runs (28 atoms, bands at 1 k-point, spin-polarised): 1.8 min (30 k-points) and 14 min (12 k-points) on 16 vCPUs (AMD EPYC).", "HSE06 single point with band energies (28 atoms, 12 k-points, bands at 7 k-points, spin-polarised): 69 min on 32 vCPUs (Intel Xeon).", "HSE06 single point, with its SCF unconverged, 2 runs (28 atoms, 9 k-points, spin-polarised, cell with vacuum): 6.9 to 11 min each on 16 vCPUs (AMD EPYC).", "HSE06 single point, with its SCF unconverged (56 atoms, 6 k-points, spin-polarised, cell with vacuum): 49 min on 32 vCPUs (Intel Xeon).", "r²SCAN+rVV10 single point, out of memory, 2 runs (140 atoms, 8 k-points, spin-polarised, cell with vacuum): 22 to 32 s each on 16 vCPUs.", "r²SCAN+rVV10 single point, out of memory (140 atoms, 8 k-points, spin-polarised, cell with vacuum): 5 s on 32 vCPUs (Intel Xeon).", "r²SCAN+rVV10 relaxation in a fixed cell, with its SCF unconverged, 3 runs (84 atoms, spin-polarised, cell with vacuum): from 35 min (15 k-points) to 97 min (6 k-points) on 32 vCPUs (AMD EPYC), summing to 3.1 h.", "r²SCAN+rVV10 relaxation in a fixed cell, out of memory, 2 runs (84 atoms, spin-polarised, cell with vacuum): 4 s (6 k-points) and 16 s (15 k-points) on 32 vCPUs (AMD EPYC).", "HSE06 single point, out of memory (56 atoms, 6 k-points, spin-polarised, cell with vacuum): 55 s on 16 vCPUs (AMD EPYC).", "Together these used 947 vCPU-hours."]}}